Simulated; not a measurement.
{"formula": "Tl3OsBr2Cl6", "space_group": "C2/m", "property": "band gap", "method": {"name": "HSE06, without phonons or spin–orbit coupling", "program": "dft", "known_error": "In our one test on a magnet of a 4d or 5d metal HSE06's gap was about 2 eV wider than the measured one, and in 44 magnetic insulators of 3d metals it missed by 0.7 eV on average."}, "notes": ["Whether the gap is direct is judged in the zone of the magnetic cell, which is twice as large as the crystal's primitive cell and folds its bands.", "Spin–orbit coupling, which is left out, may narrow or close this gap.", "In our tests on 202 insulators with thallium, it took 0.15 eV off the gap in the median, and up to 1.0.", "HSE06 with spin–orbit coupling isn't set up here for magnets.", "The remaining notes are on the crystal's structure and ground state.", "The ground state's two gaps alone don't show whether spin–orbit coupling has inverted the bands.", "The magnetic orders were compared without spin–orbit coupling, which is strong on Os, and can change which is lowest.", "r²SCAN+rVV10 can choose the wrong magnetic order, or give one to a crystal that really has none."], "values": {"band_gap_eV": 0.7, "gap_type": "indirect", "least_direct_gap_eV": 0.76, "band_gap_with_spin_orbit_eV": null}, "structure": {"cell": {"a": 15.78, "b": 8.237, "c": 5.496, "beta": 92.98}, "sites": [["Tl", "2a", 0, 0, 0], ["Tl", "4f", 0.25, 0.25, 0.5], ["Os", "2d", 0, 0.5, 0.5], ["Br", "4i", 0.1999, 0, 0.06], ["Cl", "4i", 0.3866, 0, 0.7479], ["Cl", "8j", 0.0691, 0.3007, 0.7298]], "relaxed_in": "r²SCAN+rVV10", "starting_structure": "a calculated one from the Alexandria database"}, "ground_state": {"method": "r²SCAN+rVV10", "program": "dft", "energy_above_hull_meV_per_atom": 92, "band_gap_eV": 0.36, "band_gap_with_spin_orbit_eV": 0.22, "magnetic_order": "antiferromagnetic"}, "run_times": {"this_property": ["HSE06 single point with band energies, 2 runs (24 atoms, 16 k-points, bands at 6 k-points, spin-polarised): 33 to 39 s each on 32 vCPUs (AMD EPYC).", "PBEsol+U single point, 6 runs (24 atoms, 9 k-points, spin-polarised): 6 to 9 s each on 4 vCPUs (AMD EPYC), summing to 45 s.", "PBEsol+U search for the lowest filling of the orbitals (24 atoms, 9 k-points, spin-polarised, light settings): 49 s on 4 vCPUs (AMD EPYC).", "Together these used 45 vCPU-minutes."]}}